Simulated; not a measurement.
{"formula": "LuCu2", "space_group": "Imma", "property": "surface energy and work function", "of": {"face": "(0 1 1)", "termination": "LuCu, with Cu at 0.86 Å beneath it as cut"}, "method": {"name": "r²SCAN on a slab", "program": "dft", "known_error": "In our r²SCAN tests, work functions were 0.2 eV too low on average and up to 0.7 (37 faces of 16 crystals), and five elements' mean surface energies within 21% of measurement; compounds' are untested."}, "notes": ["The surface stress is rough: in our test on one face of a metal, it went from 0.8 to 1.9 N/m with the mesh and the thickness.", "The cut breaks 29.2 Lu–Cu (2.87 to 3.03 Å), 14.6 Lu–Lu (3.37 to 3.58 Å) and 4.9 Cu–Cu (2.45 Å) bonds per nm², for the two new faces together.", "The slab is bare and stoichiometric. A learned potential (PET-OMat) chose its cut and starting positions, from which r²SCAN relaxed it. A reconstruction may have been missed, and no other thickness was tried."], "caution": "The crystal's structure or ground state is in some doubt; see the notes after the results.", "values": {"surface_energy_J_per_m2": 1.34, "work_function_eV": 3.26, "tensile_surface_stress_averaged_over_directions_N_per_m": 0.7, "outer_atoms_move_out_from_slab_middle_A": {"Cu": -0.21, "Lu": -0.08}}, "structure": {"cell": {"a": 4.231, "b": 6.594, "c": 7.133}, "sites": [["Lu", "4e", 0, 0.25, 0.0474], ["Cu", "8h", 0, 0.0533, 0.6648]], "relaxed_in": "r²SCAN", "starting_structure": "a calculated one from the Materials Project", "slab": {"atoms": 18, "thickness_A": 14.5, "surface_cell": {"a": 4.23, "b": 5.3, "gamma": 66.5}}}, "ground_state": {"method": "r²SCAN", "program": "dft", "energy_above_hull_meV_per_atom": 0, "magnetic_order": "none"}, "notes_on_the_results": {"notes": ["Another cut of this face gives 1.36 J/m².", "The remaining notes are on the crystal's structure and ground state.", "Learned potentials relaxed some other structures of this formula and put them higher, and DFT didn't calculate them, so one may still be lower."]}, "run_times": {"this_property": ["The learned potential PET-OMat, first guess at the structure, which DFT may not use (6 atoms): 7 s on 4 vCPUs (AMD EPYC).", "The learned potential PET-OMat, screening and relaxations of candidate slabs, 3 runs (at most 112 atoms): from 28 s (1 face) to 1.7 min (12 faces) on 16 vCPUs (AMD EPYC), summing to 2.8 min.", "r²SCAN relaxation in a fixed cell, 5 runs (cell with vacuum, 4 steps): from 38 s to 60 s (both of those: 24 atoms, 54 k-points) on 16 vCPUs, summing to 3.9 min.", "r²SCAN single point, 8 runs: from 26 s (6 atoms, 2,178 k-points) to 94 s (24 atoms, 121 k-points, cell with vacuum) on 16 vCPUs (Intel Xeon), summing to 7.8 min.", "Together these used 3.9 vCPU-hours.", "These runs were for 5 cuts of its faces together."]}}